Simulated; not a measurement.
{"fragment": "H2O2", "formula": "H2O2", "covered_by": "Me-amd*, 4 in the cell, or 2.5 a nm²", "abbreviations": {"Me-amd": "N,N'-dimethylacetamidinate, C4H9N2"}, "face": "Rh(111)", "about": "Part of a network of reactions for the thermal atomic layer deposition of Rh on itself. The slab was cut from the crystal at rev-vdW-DF2's lattice (a = 3.811 Å), and is 6.6 Å thick, with its lowest 50% of atoms held. In rev-vdW-DF2's tests of this slab with Cl, CO and an adatom, a finer k-mesh than the energies' moved an energy of adsorption by up to 0.01 eV (0.6%), a wider cell (where the site was the same) by 0.04 eV (2.1%), and more held layers by 0.06 eV (3.0%), where the percentages are of those energies' mean size. The clean slab has no moment in rev-vdW-DF2, but r²SCAN+rVV10 has a magnetic state that is 3 meV an atom lower, which isn't used.", "method": "Plane-wave PAW DFT in our DFT code. rev-vdW-DF2 made the structures and vibrations, from starts that learned potentials proposed, and r²SCAN+rVV10, optB88-vdW and RPBE are single points on those structures. optB88-vdW is close kin to rev-vdW-DF2, so their agreement shows little. RPBE has no dispersion, so it binds large fragments too weakly, to the slab and to each other. A star marks what is adsorbed. Energies are electronic, with no zero-point energy unless they say so. PET-MAD ran with D3 dispersion. The slab is Rh100, with its lowest 50 atoms held, in a cell of 1.57 nm² by 25 Å, with a dipole correction. Its k-mesh is 2×2 shifted for structures and 3×3 for energies, which are extrapolated from a Gaussian smearing of 0.2 eV. Each energy had a search for lower electronic states. rev-vdW-DF2's also tested for a magnet, and the other methods have spin only where it found one. In a bond or a structure the slab's atoms are marked (s) and the layer's (l), and z is from the slab's highest atom under the layer alone. Atoms count as bonded within 1.22 times the sum of their covalent radii plus 0.1 Å, and hollows of different stacking aren't told apart. Wavenumbers are with the slab held still, so by the reduced mass the stretch of a bond to one of its atoms is too low, by up to about half where that atom is much the lighter. The layer is held still too, so the stretch of a heavy atom's bond to one of its light atoms can be several times too low. The layer's copies are spectators, and whatever the equation names is added to them. Every structure has that same count, which stay whole on the slab but are arranged anew, and its energy is taken against the layer alone, as its own search arranged it, which needn't be the lowest way. What is added can squeeze the spectators into the rest of a small cell, which can cost more than on a wide face at this coverage. Only a metal atom that is added, bare or in a complex, may bond to spectators, and not if one of its ligands is their like. Any other bond to one counts as another species, and so as another step. Whether such a layer would form, or last at a process's temperature, isn't tested here.", "the_layer_alone_in_rev-vdW-DF2": {"copies_by_their_bonds": {"N to 1 Rh (×2)": 4}}, "known_errors": ["Against 9 binding energies of H, O and small molecules on Ru, Rh and Ir, derived from measurements, the mean absolute error was 0.33 eV (29% of the mean size) in rev-vdW-DF2, 0.49 (43%) in r²SCAN+rVV10, 0.33 (29%) in optB88-vdW and 0.29 (25%) in RPBE. In rev-vdW-DF2, all of them were too strong. RPBE's error is mostly that of NH₃ and two alkanes, which it binds too weakly or not at all. In rev-vdW-DF2, 7 differences between them of over 0.2 eV (0.61 on average) were 25% off, and 100% had the right sign. So rev-vdW-DF2 missed our pass mark (0.2 eV and 25%, with differences under 50% off and 85% right in sign). Trends between faces are barely tested. No measured case had a halogen, a precursor or a large ligand, or was on Mo or a compound.", "That check is of clean faces. Among spectators only two values were checked, water's binding among O on Ru and CO's barrier to burning among O on Rh (with 0.44 of a layer, against the measured 0.5), and the mean absolute error was 0.18 eV (20% of the mean size) in rev-vdW-DF2, 0.33 (37%) in r²SCAN+rVV10, 0.18 (21%) in optB88-vdW and 0.27 (30%) in RPBE. These are too few for a pass.", "A lower arrangement may exist. A fragment that is no step's reactant has seldom had such a start.", "Of 161 random states and tops on covered faces, a search twice as long from another seed found one lower by over 0.1 eV for 29 (18%), by 1.12 eV at most, and only a higher one for 25. It found one for 1 of the 2 that had none.", "In 14 random cases with no spin in the narrower cells, VASP's r²SCAN+rVV10 gave the saddles' heights over their two ends within 0.008 eV of this program's on average (1.0% of their mean size), and 0.04 eV at worst."], "search": "The learned potential PET-MAD relaxed 73 starts, and then 32 changes to the lowest. Some were set aside, as it broke up (2 starts). Another learned potential relaxed the lowest again. DFT relaxed 4 of the proposed structures.", "reaction": "H2O2(g) → H2O2*", "its_energy_eV": {"covered": {"rev-vdW-DF2": -0.85, "r²SCAN+rVV10": -0.97, "optB88-vdW": -0.93, "RPBE": -0.16, "range": "0.81 eV, 111% of their mean size (0.12 eV without RPBE)", "signs": "agree"}}, "in_rev-vdW-DF2": {"bonded": "no bond to the slab", "bonds_to_the_slab_Å": "none, and the nearest contact is 2.60 Å", "own_bonds_Å": {"O1–H2": 1.0, "O1–O3": 1.47, "O3–H4": 1.0}, "bader_charge_e": -0.14, "bader_charges_e": {"O1": -0.58, "H2": 0.51, "O3": -0.58, "H4": 0.51}, "work_function_eV": {"the_layer_alone": 3.09, "with_it": 3.38}, "wavenumbers_cm-1": "62 75 82 109 135 359 462 866 1302 1368 3128 3168", "to_the_nearest_spectators_Å": ["O1–H(l) 2.69", "O3–C(l) 3.12", "O1–C(l) 3.15"], "structure_Å": "O1 0.00 0.00 2.89; H2 -0.32 -0.53 2.10; O3 1.39 -0.44 2.99; H4 1.76 -0.17 2.10; H(l) -2.52 -0.85 3.26; C(l) 3.54 -2.68 2.67; C(l) 0.09 3.14 2.68"}, "notes": ["So that value says nothing of the layer's effect, and isn't given."], "run_times": ["a search for a fragment's layers with the learned potential PET-MAD (220 atoms): 6,507 s on 16 vCPUs (AMD EPYC).", "anneals by molecular dynamics, and relaxations with a learned potential, and not DFT (160 atoms): 91 s on one shared H100.", "relaxations with a learned potential, and not DFT, 2 runs (160 to 164 atoms): 2 to 3 s each on one shared H100.", "rev-vdW-DF2 relaxation of a slab in our DFT code, 8 runs (160 to 164 atoms): 249 to 665 s each on 16 vCPUs (AMD EPYC, Intel Xeon).", "rev-vdW-DF2 single point on a slab in our DFT code, with a search for lower electronic states, 3 runs (160 to 164 atoms): 145 to 1,406 s each on 16 vCPUs (AMD EPYC, Intel Xeon).", "a search for a fragment's poses with the learned potential PET-MAD (104 atoms): 312 s on 16 vCPUs (Intel Xeon).", "a search for a fragment's poses among spectators with the learned potential PET-MAD (164 atoms): 787 s on 16 vCPUs (AMD EPYC).", "r²SCAN+rVV10 single point on a slab in our DFT code, with a search for lower electronic states, 2 runs (160 to 164 atoms): 426 to 461 s each on 16 vCPUs (AMD EPYC).", "optB88-vdW single point on a slab in our DFT code, with a search for lower electronic states, 2 runs (160 to 164 atoms): 123 to 272 s each on 16 vCPUs (AMD EPYC, Intel Xeon).", "RPBE single point on a slab in our DFT code, with a search for lower electronic states, 2 runs (160 to 164 atoms): 134 to 175 s each on 16 vCPUs (AMD EPYC, Intel Xeon).", "rev-vdW-DF2 force constants of an adsorbate by finite differences in our DFT code (164 atoms): 996 s on 16 vCPUs (AMD EPYC)."]}